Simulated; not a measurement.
{"formula": "Ce2MgNi2", "space_group": "P4/mbm", "property": "magnetic ordering temperature, exchange couplings and magnons", "method": {"name": "r²SCAN linear response, with a classical Monte Carlo", "program": "The DFT code and UppASD 6.0.2"}, "notes": ["The spins are turned slightly, with all the electrons free to relax, and the energy is mapped on E = −Σ J e·e over pairs of unit vectors, so a positive J favours parallel spins.", "The response is on a k-mesh of 500 points, with 112 empty bands and a smearing of 0.1 eV.", "The Curie–Weiss temperature is much rougher than an ordering temperature, and can have the wrong sign where couplings compete.", "The remaining notes are on the crystal's structure and ground state.", "r²SCAN leaves the 4f electron of trivalent Ce at the Fermi level, which can make an insulator a metal. A partly filled 4f shell has several states in r²SCAN, and a calculation can end in one that is up to 0.1 eV per atom above the lowest.", "r²SCAN can give a metal moments that are too large, or that the real one lacks, and can choose the wrong order."], "caution": "Some of these results are doubtful; see the notes after them.", "values": {"curie_temperature_K": null}, "structure": {"cell": {"a": 7.573, "c": 3.549}, "sites": [["Ce", "4g", 0.1695, 0.6695, 0], ["Mg", "2b", 0, 0, 0.5], ["Ni", "4h", 0.3727, 0.8727, 0.5]], "relaxed_in": "r²SCAN", "starting_structure": "a calculated one from the Materials Project"}, "ground_state": {"method": "r²SCAN", "program": "dft", "energy_above_hull_meV_per_atom": 64, "magnetic_order": "ferromagnetic", "kind_of_order_is_decided_in_this_method": false}, "notes_on_the_results": {"notes": ["Because of the f moments of Ce, none of the figures below is given as a value.", "In this calculation it is a metal. Its spins are Ce 0.58 μB, with what they induce around them. The moment on Ni (0.11 μB) counts as induced, and not as a spin. Spin–orbit coupling is left out, and the functional describes the f moments of Ce badly, so what follows may be far from the truth.", "The chief couplings in meV, each with the first atom's number of such neighbours: Ce–Ce +4.49 (2 at 3.55 Å), +1.68 (1 at 3.63 Å), +2.67 (4 at 3.98 Å), +1.47 (2 at 5.08 Å), +1.03 (8 at 5.33 Å), +2.53 (1 at 7.08 Å).", "All of one atom's couplings add up to: Ce +29.7 meV. The model fades them out between 7 and 14 Å, and each sum is of the faded ones, though the chief couplings are given whole.", "In the model this order is stable against every small turn, so no spiral, canting or other order lies lower.", "In a classical Monte Carlo (UppASD) it orders at 80 K, against 115 K in mean field. Moments this small change their size as they turn, which the model leaves out, so the temperatures may be wrong by a factor of two or more. The Curie–Weiss temperature is +115 K.", "Magnons, by UppASD's linear spin-wave theory without anisotropy: their band is 144 meV wide, and the stiffness D of ħω = Dq² is 121 meV Å², the geometric mean of three principal values that run from 91 to 220. That is an exchange stiffness A of 0.55 pJ/m. But the long waves depend too much on distant couplings for that to be given as a value. The higher magnons would be broadened by the electrons' spin flips. The model holds these small moments at a fixed size, so its magnons may be far off.", "The remaining notes are on the crystal's structure and ground state.", "The magnetic order is undecided, since the lowest states are too close to rank with confidence."]}, "run_times": {"this_property": ["r²SCAN single point (10 atoms, 72 k-points, spin-polarised, light settings): 56 s on 4 vCPUs (AMD EPYC).", "r²SCAN single point with exchange couplings (10 atoms, 500 k-points, spin-polarised): 23 min on 16 vCPUs (AMD EPYC).", "UppASD, classical Heisenberg Monte Carlo temperature scan with the model's ground state and spin waves (4 spins and 444 couplings per cell, supercells of some thousands of spins): 24 s on 16 vCPUs (AMD EPYC).", "Together these used 6.2 vCPU-hours."]}}